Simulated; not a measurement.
{"capacitor": "A film of wurtzite Al₀.₈₆B₀.₁₄N (0001), 8 cation planes thick, at the polar bulk's lattice, between Nb-ended NbN(111) electrodes", "model": "It's a periodic stack at 0 K, which starts as one domain with abrupt, coherent interfaces, though the search may move their outermost anions. One slab of the electrode joins the film's top to the next image's bottom, which shorts the capacitor. The cell's area is 55.8 Å², each plane has 7 of the film's cations, and the electrodes are strained onto it. The alloy is one ordered arrangement, with the same composition in every layer, and its rarer cations in zigzag chains of neighbours across the film, so its gap can differ from a random alloy's. Unless a change is named, the film starts stoichiometric, in whole bilayers. Polarisation is counted from the flat, layered form's, so it points to the metal-polar face.", "method": "Plane-wave PAW DFT in VASP 6.6.1 at 520 eV, with 4 irreducible k-points, Gaussian smearing of 0.15 eV and no spin. For each face the learned potential PET-MAD proposed structures, from a basin-hopping search of the registry and the outermost atoms' places, at one orientation of the electrode. Where it found several low ones, they were ranked by three DFT steps each, in a film of 6 cation planes whose middle was held as in the bulk. The whole stack's atoms and its third cell vector were then relaxed in r²SCAN+rVV10, with PET-MAD proposing the steps. Every other method is a single point on that structure. A barrier is the distance from the Fermi level to the film's band edge, extrapolated to its outermost cations along the straight line of the electrostatic potential at its middle's atoms, whose slope is the field. In a polar (001) fluorite that line is fitted with a tail from each face, which falls to 31% a plane, so its field is the one that the middle would have without the faces' distortions. r²SCAN+rVV10's edges are those of a crystal that repeats the film's middle, on a Γ-centred mesh and without spin–orbit coupling. Each other method's edges are those, moved by its difference from r²SCAN+rVV10 in the bulk. r²SCAN+rVV10, PBEsol, LDA and RPBE, whose gaps are too small, are each self-consistent in the whole stack, as is TASK, whose gap is wider. The values with HSE06's edges keep r²SCAN+rVV10's potential and Fermi level in the stack. The polarisation is the Berry phase of the crystal that repeats the middle, and the displacement field adds the electrons' response to the film's field, by PBEsol's optical permittivity. A layer's offset is null where it lacks a fifth or more of the bulk's anions. A contact is a pair within 1.2 times the sum of its covalent radii, and isn't a bond where anions lie between two metals.", "known_errors": "These ideal interfaces miss our marks against measured ones, which are rough, oxidised and full of defects. Our 52 barriers with HSE06's edges are a mean of 0.6 eV (28%) off, counting three that we couldn't calculate as wholly wrong, and their changes between electrodes 0.47 eV (94%), with 71% of signs right. In GaN the Fermi level always came out too near the valence band, by up to 1.2 eV. In our own tests, HSE06 in the whole stack differed from its edges alone by a mean of 0.15 eV, and by up to 0.7 (25%). An electrode twice as thick moved two stacks' barriers by up to 0.07 eV (3%), and Quantum ESPRESSO matched VASP's PBEsol barriers to a mean of 0.01 eV (under 1%). The barriers' changes on switching also miss our mark. Eight are a mean of 0.7 eV (130%) from measured ones, which is worse than guessing no change. SrRuO₃'s screening length on BaTiO₃ is 2.1 and 3.4 times two measured ones. An electrode twice as thick moved two stacks' changes by 0.05 eV (14 and 10%). Faces of nearly the same energy can have very different barriers, and the search can miss a lower one. Between HfO₂, Hf₀.₅Zr₀.₅O₂ and ZrO₂ on one electrode, beyond the usual shift between those films, 30% of the barriers differed by over 0.25 eV (14% of their mean), and the worst by 2.5 eV, which can reverse the change on switching. So such a difference may come from the face that was found, and not from the film or electrode.", "numerical_checks": "The relaxation took 19 DFT points, and left a largest force of 0.022 eV/Å. A single point with spin ended with no moment over 0.05 µB. A finer k-mesh moves PBEsol's barriers by up to 0.005 eV (0.1% of its gap), and the voltage across the film from 0.394 to 0.399 V (by 1%).", "doubts": ["Some of these results are doubtful; see the notes after them."], "the_film's_bulk": {"lattice": "stress-free", "atoms_in_its_cell": 28, "that_cell's_r²SCAN+rVV10_edges_A": [8.015, 8.035, 4.827], "angles_deg": [90.0, 90.0, 120.0], "gaps_eV": {"r²SCAN+rVV10": 5.15, "PBEsol": 4.47, "LDA": 4.57, "RPBE": 4.58, "TASK": 6.17, "HSE06": 5.92}, "the_polar_phase's_r²SCAN+rVV10_polarisation_across_the_film_uC_per_cm2": 138.1, "its_PBEsol_optical_permittivity": 4.79}, "the_electrodes": {"crystal": "rock-salt NbN", "face": "Nb-ended NbN(111)", "r²SCAN+rVV10_bulk_a_b_c_A": [4.403, 4.403, 4.403], "principal_strains_to_fit_the_film_percent": [-2.4, -2.7], "atomic_planes": 7, "atoms_in_its_first_plane": {"Nb": 7}}, "on_switching": {"about": "The downward state is the upward one inverted. Each polarity has its own lowest interfaces, so these include any change in their bonding or registry, which a real electrode may not follow. The effective screening length is ε₀ times the barrier's change over the displacement field's, and is negative where that bonding outweighs the imperfect screening.", "either_electrode": {"electron_barrier_with_the_polarisation_pointing_away_less_towards_it_eV": {"r²SCAN+rVV10": -0.44, "PBEsol": -0.39, "LDA": -0.39, "RPBE": -0.41, "TASK": -0.47, "the_methods_agree_in_sign": "yes", "PBEsol_on_a_finer_k-mesh": -0.4}, "r²SCAN+rVV10_effective_screening_length_A": -0.014}}, "polarised_upwards": {"outcome": "It stays polar, with 101% of the bulk's polarisation across its middle.", "between_the_outermost_cation_planes_A": 17.21, "barriers_at_the_bottom_and_top_eV": {"HSE06's edges on r²SCAN+rVV10's line-up": {"for_electrons": [2.14, 2.58], "for_holes": [3.75, 3.31]}, "r²SCAN+rVV10": {"for_electrons": [2.02, 2.46], "for_holes": [3.1, 2.66]}, "PBEsol": {"for_electrons": [1.68, 2.07], "for_holes": [2.76, 2.36]}, "LDA": {"for_electrons": [1.76, 2.15], "for_holes": [2.78, 2.38]}, "RPBE": {"for_electrons": [1.72, 2.13], "for_holes": [2.82, 2.41]}, "TASK": {"for_electrons": [2.66, 3.13], "for_holes": [3.47, 3.01]}, "PBEsol_on_a_finer_k-mesh": {"for_electrons": [1.67, 2.07], "for_holes": [2.76, 2.36]}}, "upward_field_in_the_film_MV_per_cm": {"r²SCAN+rVV10": 2.5, "PBEsol": 2.3, "LDA": 2.3, "RPBE": 2.4, "TASK": 2.7}, "r²SCAN+rVV10_in_the_middle": {"upward_polarisation_of_its_structure_at_no_field_uC_per_cm2": 140.0, "upward_displacement_field_uC_per_cm2": 141.1, "strain_across_the_film_percent": 0.2}, "r²SCAN+rVV10_cation_planes_from_the_bottom": {"height_A": [0.0, 2.4, 4.82, 7.23, 9.65, 12.07, 14.5, 17.21], "cations'_offset_above_their_layer's_anions_A": [0.63, 0.56, 0.56, 0.56, 0.57, 0.57, 0.56, 0.49], "that_offset_in_the_bulk_A": [0.56, 0.56, 0.56, 0.56, 0.56, 0.56, 0.56, 0.56], "states_at_the_Fermi_level_per_eV_and_cation": [0.011, 0.001, 0.0001, 1.4e-05, 2.8e-05, 0.00026, 0.0023, 0.02], "cations'_mean_Bader_charge_e": [2.35, 2.36, 2.36, 2.36, 2.36, 2.36, 2.36, 1.87]}, "r²SCAN+rVV10_interfaces": {"bottom": {"outermost_cations_to_the_electrode's_first_plane_A": 2.59, "that_plane's_buckling_A": 0.41, "outermost_non-metals'_heights_beyond_those_cations_A": {"N": [0.37, 0.45, 0.47, 0.51, 0.71, 0.8, 1.11]}, "contacts_from_the_film_to_the_electrode": [{"pair": "N–Nb", "per_nm2": 25.1, "shortest_and_mean_A": [2.18, 2.44]}, {"pair": "Al–Nb", "per_nm2": 19.7, "shortest_and_mean_A": [2.72, 2.94]}], "this_face_has_reacted": "The electrode took 1 of the film's N in each cell, against 7 of its cations in a plane.", "Bader_charge_of_the_electrode's_nearer_half_e_per_nm2": 5.52, "outermost_non-metals'_mean_Bader_charges_e": {"N": -2.24}, "search": "PET-MAD relaxed 192 structures, and DFT tried 4. In J/m² over the chosen one they had 0.08, 0.00, 0.03, 0.06 in r²SCAN+rVV10, roughly, and -0.00, 0.00, 0.05, 0.09 on PET-MAD."}, "top": {"outermost_cations_to_the_electrode's_first_plane_A": 2.63, "that_plane's_buckling_A": 0.4, "outermost_non-metals'_heights_beyond_those_cations_A": {"N": [-0.89, -0.8, -0.75, -0.75, -0.72, -0.72, 1.24]}, "contacts_from_the_film_to_the_electrode": [{"pair": "Al–N", "per_nm2": 3.6, "shortest_and_mean_A": [1.98, 2.04]}, {"pair": "N–Nb", "per_nm2": 5.4, "shortest_and_mean_A": [2.05, 2.17]}, {"pair": "Al–Nb", "per_nm2": 17.9, "shortest_and_mean_A": [2.72, 2.94]}, {"pair": "B–Nb", "per_nm2": 1.8, "shortest_and_mean_A": [2.98, 2.98]}], "the_film_is_reconstructed_here": "Its last bilayer has flipped over, with N outside its cations.", "this_face_has_reacted": "The electrode took 1 of the film's N in each cell, against 7 of its cations in a plane.", "Bader_charge_of_the_electrode's_nearer_half_e_per_nm2": -1.17, "outermost_non-metals'_mean_Bader_charges_e": {"N": -2.32}, "search": "PET-MAD relaxed 192 structures, and DFT tried 4. In J/m² over the chosen one they had 0.00, 0.23, 0.14, 0.60 in r²SCAN+rVV10, roughly, and 0.00, 0.18, 0.23, 0.26 on PET-MAD."}}, "r²SCAN+rVV10_structure": {"formula": "N77B8Al48Nb28", "cell_A": [[8.015, 0.0, 0.0], [-4.021, 6.956, 0.0], [2.348, -0.352, 30.17]], "only_these_atoms_are_printed": "those from 0.7 Å inside the outermost cations' planes to 3.7 Å outside", "atoms_x_y_z_A": "N 4.74 2.20 -3.67; Nb 0.71 4.55 -2.77; Nb 5.31 0.42 -2.73; Nb 3.58 5.45 -2.63; Nb -1.69 6.63 -2.60; Nb 5.89 3.66 -2.54; Nb 2.98 2.58 -2.54; Nb 0.33 1.48 -2.35; N 6.44 1.56 -1.11; N 0.32 6.25 -0.80; N 0.96 3.18 -0.71; N 1.34 0.16 -0.51; N 3.68 2.25 -0.47; N -1.92 4.24 -0.45; N 3.37 5.54 -0.37; Al 1.60 4.96 -0.16; Al 4.96 0.98 -0.09; Al -0.78 2.88 -0.06; Al 4.33 3.93 -0.06; Al -1.35 5.89 0.05; Al 2.00 1.80 0.07; B 4.19 6.56 0.25; Al 0.35 6.08 17.04; B 1.99 0.23 17.05; Al -1.83 4.27 17.17; Al 1.00 3.12 17.19; Al 3.91 2.23 17.24; Al 3.16 5.13 17.38; Al 6.54 1.36 17.41; N -2.41 6.94 18.45; N -0.34 4.91 18.48; Nb 7.68 0.13 19.55; Nb 2.46 1.27 19.81; Nb -2.03 5.24 19.83; Nb 0.20 3.35 19.90; Nb 5.29 2.15 19.90; Nb 3.13 4.16 19.92; Nb 0.79 6.11 19.95"}}, "notes_on_the_results": {"doubts": ["In this stack, the top electrode's plane 2, counted from the film, rearranged, with atoms 1.1 Å (rms) from its crystal's sites.", "In this stack, the bottom face reacted in the search and isn't abrupt, as the electrode took 1 of the film's N in each cell, against 7 of its cations in a plane.", "In this stack, the top face reacted in the search and isn't abrupt, as the electrode took 1 of the film's N in each cell, against 7 of its cations in a plane."]}, "run_times": ["r²SCAN+rVV10 relaxation of the film's bulk crystal in VASP (28 atoms): 6,604 s on 32 vCPUs (AMD EPYC).", "r²SCAN+rVV10, PBEsol, LDA, RPBE, TASK band edges of the film's bulk crystal in VASP (28 atoms): 261 s on 32 vCPUs (Intel Xeon).", "HSE06 band edges of the film's bulk crystal in VASP (28 atoms): 4,354 s on 32 vCPUs (AMD EPYC).", "r²SCAN+rVV10 Berry phases and PBEsol optical permittivity of the film's bulk crystal in VASP (28 atoms): 1,156 s on 32 vCPUs (AMD EPYC).", "r²SCAN+rVV10 relaxation of an electrode's bulk crystal in VASP (8 atoms): 891 s on 16 vCPUs (AMD EPYC).", "search for an interface's structure with the learned potential PET-MAD, 2 runs (105 atoms): 372 to 527 s each on 32 vCPUs (AMD EPYC).", "first relaxation of a capacitor with the learned potential PET-MAD, 8 runs (133 to 161 atoms): 19 to 29 s each on 8 vCPUs (AMD EPYC, Intel Xeon).", "r²SCAN+rVV10 relaxation of a capacitor in VASP, with steps from PET-MAD, 11 runs (133 to 161 atoms): 1,290 to 5,539 s each on 32 vCPUs (AMD EPYC, Intel Xeon).", "r²SCAN+rVV10 single point of a capacitor in VASP, with Bader charges by critic2 (161 atoms): 702 s on 32 vCPUs (AMD EPYC).", "PBEsol, LDA, RPBE single points of a capacitor in VASP (161 atoms): 756 s on 32 vCPUs (AMD EPYC).", "PBEsol single point of a capacitor in VASP (161 atoms): 1,262 s on 32 vCPUs (AMD EPYC).", "r²SCAN+rVV10 single point of a capacitor with spin in VASP (161 atoms): 3,151 s on 32 vCPUs (AMD EPYC).", "TASK single point of a capacitor in VASP (161 atoms): 913 s on 32 vCPUs (Intel Xeon).", "r²SCAN+rVV10 band edges and Berry phase of a crystal that repeats the film's middle in VASP (28 atoms): 215 s on 32 vCPUs (AMD EPYC)."]}